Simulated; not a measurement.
{"formula": "BaYCl5", "space_group": "C2/c", "property": "spin–orbit splittings at the band edges", "method": {"name": "r²SCAN with spin–orbit coupling", "program": "dft", "known_error": "In our tests on 11 semiconductors with no atom heavier than tellurium, r²SCAN's split-off energies were typically 5% under the measured ones (in Carrier and Wei, arXiv:cond-mat/0403409), while its gaps are usually too narrow, and its spin splittings have had only one test against measurement (Sakano et al., arXiv:1205.3005)."}, "notes": ["The bands, and so the gap, were made self-consistent with spin–orbit coupling, with no atom moved.", "The crystal has an inversion, which with time reversal keeps every level twofold, so no band's spins are split.", "Coordinates of k are in the reciprocal axes of the conventional cell.", "The remaining notes are on the crystal's structure and ground state.", "The gap of a halide in r²SCAN+rVV10 is typically 25 to 35% too narrow, by our tests."], "caution": "The crystal's structure or ground state is in some doubt; see the notes after the results.", "values": {"r²SCAN_gap_without_the_coupling_eV": 4.68, "r²SCAN_gap_with_the_coupling_eV": 4.68, "valence_top_at": "near k = (0.12, 0, 0.35)", "conduction_bottom_at": "zone-boundary point k = (0.5, 0.5, 0)", "valence_spin_splitting_meV": 0, "valence_spin_splitting_coefficient_α_eV_Å": 0, "conduction_spin_splitting_meV": 0, "conduction_spin_splitting_coefficient_α_eV_Å": 0}, "structure": {"cell": {"a": 11.099, "b": 7.59, "c": 10.611, "beta": 111.57}, "sites": [["Ba", "4e", 0, 0.4842, 0.25], ["Y", "4a", 0, 0, 0], ["Cl", "4e", 0, 0.0609, 0.25], ["Cl", "8f", 0.1045, 0.3144, 1.022], ["Cl", "8f", 0.2169, 0.1559, 0.6313]], "relaxed_in": "r²SCAN+rVV10", "starting_structure": "a calculated one from the Materials Project"}, "ground_state": {"method": "r²SCAN+rVV10", "program": "dft", "energy_above_hull_meV_per_atom": 97, "magnetic_order": "none"}, "notes_on_the_results": {"notes": ["Without the coupling, neither edge is a threefold level that lies clear of the other bands, so no split-off energy is given.", "The remaining notes are on the crystal's structure and ground state.", "The crystal's relaxation moved far from the starting structure.", "The crystal lies 97 meV per atom above another structure of this formula, one from the Materials Project in space group C2/c too but with its atoms arranged differently."]}, "run_times": {"this_property": ["r²SCAN single point, 2 runs (14 atoms): 8 s (30 k-points) and 17 s (96 k-points) on 4 vCPUs (Intel Xeon).", "r²SCAN single point with band energies, 3 runs (14 atoms, 30 k-points): from 7 s (bands at 44 k-points) to 13 s (bands at 30 k-points) on 16 vCPUs (Intel Xeon), summing to 31 s.", "r²SCAN+SOC single point with band energies (14 atoms, 30 k-points, with a search for the band edges over many further k-points): 86 s on 16 vCPUs (Intel Xeon).", "Together these used 33 vCPU-minutes."]}}